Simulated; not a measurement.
{"formula": "Ca2Zn15Al2", "space_group": "R-3m", "property": "Bader charges", "method": {"name": "r²SCAN, with Bader's analysis of the density", "program": "our DFT code", "known_error": "In our tests on over 100 crystals, our DFT code's and VASP's mean charges of an element differed by 0.01 e in the median, and by about 0.3 e at most, in perchlorates, where our DFT code's match a calculation with all the electrons."}, "notes": ["Sites are numbered by element in the order of the structure's list, and are given only where an element's atoms differ by 0.05 e or more.", "A Bader charge is not an oxidation state: in a salt it's usually smaller, and in an alloy it also counts how the atoms share the space.", "Our own script averages the atoms' charges, and gives any maximum of the density on a bond between two like atoms of a non-metal or metalloid to those atoms.", "Electrons between the atoms, as in an electride, count as an atom's unless the density has a maximum there."], "values": {"mean_charges_e": {"Ca": 1.34, "Zn": -0.23, "Al": 0.39}, "charges_of_unlike_sites_e": {"Zn1": -0.3, "Zn2": -0.18, "Zn3": -0.24}, "mean_basin_volumes_Å3": {"Ca": 13.9, "Zn": 16.3, "Al": 15.1}}, "structure": {"cell": {"a": 8.963, "c": 13.074}, "sites": [["Ca", "6c", 0, 0, 0.3393], ["Zn", "9d", 0.5, 0, 0.5], ["Zn", "18f", 0.2979, 0, 0], ["Zn", "18h", 0.1633, 0.8367, 0.4878], ["Al", "6c", 0, 0, 0.0995]], "relaxed_in": "r²SCAN", "starting_structure": "a calculated one from the Alexandria database"}, "ground_state": {"method": "r²SCAN", "program": "our DFT code", "energy_above_hull_meV_per_atom": 18, "magnetic_order": "none"}, "run_times": {"this_property": ["Our DFT code, r²SCAN single point with Bader charges (19 atoms, 400 k-points): 20 s on 16 vCPUs (AMD EPYC)."]}}